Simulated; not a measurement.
{"formula": "LuPt2Si2", "space_group": "I4/mmm", "property": "plasma frequency and Fermi velocity", "method": {"name": "r²SCAN", "program": "The DFT code and BoltzTraP2 26.3.1", "known_error": "In our tests on 28 metals, its plasma frequencies missed the measured ones by 13% in the median and were mostly too high, most of all in the magnets Fe and FeSn, at 1.7 and 2.6 times the measured."}, "notes": ["BoltzTraP2 interpolated the bands from 264 irreducible k-points. The sums over the Fermi surface are at 300 K, without spin–orbit coupling. The plasma frequency is Drude's, unscreened. All electrons are taken to have one mean free path λ, which isn't calculated. Correlations that make electrons heavier are left out."], "caution": "The crystal's structure or ground state is in some doubt; see the notes after the results.", "structure": {"cell": {"a": 4.141, "c": 9.752}, "sites": [["Lu", "2a", 0, 0, 0], ["Pt", "4d", 0, 0.5, 0.25], ["Si", "4e", 0, 0, 0.3828]], "relaxed_in": "r²SCAN", "starting_structure": "a calculated one from the Materials Project"}, "values": {"plasma_frequency_eV": 5.19, "rms_fermi_velocity_1e5_m_per_s": 5.81, "resistivity_times_mean_free_path_1e-16_ohm_m2": 11.2, "lowest_plasma_frequency_eV": 4.83, "highest_plasma_frequency_eV": 5.84, "resistivity_times_mean_free_path_along_best_axis_1e-16_ohm_m2": 9.16, "resistivity_times_mean_free_path_along_worst_axis_1e-16_ohm_m2": 12.6}, "ground_state": {"method": "r²SCAN", "program": "dft", "energy_above_hull_meV_per_atom": 62, "magnetic_order": "none"}, "notes_on_the_results": {"notes": ["The plasma frequency is 4.83 eV in the ab plane and 5.84 along c, with a root mean square of 5.19. On their own k-mesh, these sums have 0.51 states per eV and atom at the Fermi level.", "The resistivity times λ is 12.6 × 10⁻¹⁶ Ω m² in the ab plane and 9.16 along c, with a harmonic mean of 11.2.", "The remaining notes are on the crystal's structure and ground state.", "The crystal lies 62 meV per atom above another structure of this formula, one built by analogy with a form of ErPt₂Si₂, in space group P4/nmm."]}, "run_times": {"this_property": ["r²SCAN single point with band energies, 3 runs (5 atoms, 512 k-points): from 9 s (bands at 89 k-points) to 15 s (bands at 320 k-points) on 4 vCPUs (AMD EPYC), summing to 38 s.", "BoltzTraP2, band interpolation and Boltzmann transport, 2 runs (5 atoms, 3 bands): 6 s (89 irreducible k-points) and 7 s (264 irreducible k-points) on 4 vCPUs (AMD EPYC).", "Together these used 3.4 vCPU-minutes."]}}